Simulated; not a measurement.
{"formula": "Na2AgCrBr6", "space_group": "R3", "property": "magnetic ground state among collinear orders", "method": {"name": "r²SCAN+U+rVV10 (U = 1 eV on Cr)", "program": "dft", "known_error": "On oxides and halides with a U in our tests, it told rightly whether a magnet has a net moment or is an antiferromagnet in 158 of 184, missed measured ordered moments by 0.3 μB on average, and gave an order to 10 of 11 that really have none. Its competing phases and elements may have used any of our builds. Put on one zero, their energies agreed within 0.13 meV per atom in nine of ten, but about one magnetic run in fifty ended in another state."}, "notes": ["The moments are spins alone, and a site's is that within a sphere whose radius is about 0.4 of its atom's shortest bond.", "A label such as Br1 counts that element's sites, in the structure's order.", "In our tests on five chlorides and bromides, the gap in r²SCAN with a U was up to 1.5 eV too narrow."], "caution": "Some of these results are doubtful; see the notes after them.", "structure": {"cell": {"a": 7.052, "c": 18.358}, "sites": [["Na", "3a", 0, 0, 0], ["Na", "3a", 0, 0, 0.4884], ["Ag", "3a", 0, 0, 0.1963], ["Cr", "3a", 0, 0, 0.6894], ["Br", "9b", 0.0194, 0.3926, 0.4345], ["Br", "9b", 0.0569, 0.6936, 0.2743]], "relaxed_in": "r²SCAN+U+rVV10 (U = 1 eV on Cr)", "starting_structure": "a calculated one from the Alexandria database"}, "values": {"magnetic_order": "ferromagnetic", "kind_of_order_is_decided_in_this_method": false, "net_moment_μB_per_formula_unit": 3.0, "magnetisation_T": 0.13, "site_moments_μB": {"Cr": 2.96, "Br1": -0.03, "Br2": -0.03}, "list_of_orders": [{"order": "spins opposed in 2/3 of the Cr–Cr pairs at 7.05 Å and 1/3 at 7.35 Å", "energy_meV_per_magnetic_atom": -0.1}, {"order": "parallel spins", "energy_meV_per_magnetic_atom": 0}, {"order": "spins opposed in none of the Cr–Cr pairs at 7.05 Å and all at 7.35 Å", "energy_meV_per_magnetic_atom": 0.4}, {"order": "spins opposed in 2/3 of the Cr–Cr pairs at 7.05 Å and 2/3 at 7.35 Å", "energy_meV_per_magnetic_atom": 1.4}]}, "ground_state": {"method": "r²SCAN+U+rVV10", "program": "dft", "energy_above_hull_meV_per_atom": 44}, "notes_on_the_results": {"notes": ["By their coarse meshes of k-points, the list's energies can be several meV off.", "The magnetic order is undecided, since the lowest states are too close to rank with confidence. One of them has opposed spins and no net moment, and the values are for another. The spins lie 7.1 Å or more apart and hardly couple, so they would be paramagnetic at all but the lowest temperatures.", "This is the lowest state found from five collinear starts. The list's distances and energies, per Cr, are from rougher runs with fewer k-points, on the structure relaxed from parallel spins. With the full k-points, and relaxed only where that promised a gain, the best other state lies within 0.1 meV per Cr of it. The gap depends on the order: in r²SCAN+U+rVV10 and on the same k-points, another state, with opposed spins and no net moment, has a gap that is 0.13 eV wider. The list leaves out the state without moments, which lies at +3263."]}}